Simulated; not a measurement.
{"formula": "SrO2", "space_group": "I4/mmm", "property": "quasiparticle band gap", "method": {"name": "G₀W₀ from r²SCAN, without phonons or spin–orbit coupling, but for the values that name the coupling", "program": "dft", "known_error": "In our tests on 25 oxides such as SnO₂, CaO and LaAlO₃, G₀W₀ from r²SCAN missed 12 measured band gaps by 0.4 eV on average, either way, and lay 0.3 above 13 edges of absorption."}, "notes": ["For the gap with spin–orbit coupling, each band edge is moved as the coupling moves it in r²SCAN.", "Excitons absorb light below this gap: by some tens of meV in a covalent semiconductor, by up to several tenths of an eV in an oxide, and by 1 to 4 eV where molecular ions or separate groups, such as NO₂⁻ or VO₄³⁻, hold them.", "The DFT code gives the quasiparticle levels, and our own scripts extrapolate them in plane waves and k-points and interpolate them onto a denser mesh of k-points.", "Coordinates of k are in the reciprocal axes of the conventional cell.", "The remaining notes are on the crystal's structure and ground state.", "A real form can lie above another if it is made at high pressure or temperature. DFT can also misrank two forms, as r²SCAN puts rutile above anatase, and hcp Co above bcc."], "caution": "Some of these results are doubtful; see the notes after them.", "values": {"band_gap_eV": 5.92, "gap_type": "direct, or nearly so", "valence_top_at": "zone-boundary point k = (0, 0, 1)", "conduction_bottom_at": "zone-boundary point k = (0, 0, 1)", "least_direct_gap_eV": 5.92, "numerical_error_eV": 0.07, "quasiparticle_weight_at_valence_top": 0.79, "quasiparticle_weight_at_conduction_bottom": 0.87, "gap_between_the_same_states_in_r²SCAN_eV": 3.48, "gap_between_the_same_states_with_bare_exchange_eV": 13.7, "band_gap_with_spin_orbit_eV": 5.91, "least_direct_gap_with_spin_orbit_eV": 5.91}, "structure": {"cell": {"a": 3.538, "c": 6.674}, "sites": [["Sr", "2a", 0, 0, 0], ["O", "4e", 0, 0, 0.3885]], "relaxed_in": "r²SCAN", "starting_structure": "a measured one from the Crystallography Open Database"}, "ground_state": {"method": "r²SCAN", "program": "dft", "energy_above_hull_meV_per_atom": 9, "band_gap_eV": 3.48, "magnetic_order": "none"}, "notes_on_the_results": {"notes": ["Other k-points, in another valley or along a flat band, lie so near an edge in energy that whether the gap is direct is too close to tell.", "On 128 k-points, with the screening and the empty bands cut off at 100 eV, G₀W₀'s gap is an unconverged 5.18 eV. Extrapolating the mesh, from 64 and 128 points, changes that by +0.01 eV. Extrapolating the basis, by runs with harder PAW files and cutoffs of up to 600 eV on a coarser mesh, changes it by +0.73 eV. The numerical error is about ±0.07 eV, mostly from the basis.", "Spin–orbit coupling changes r²SCAN's gap by under 0.02 eV.", "The remaining notes are on the crystal's structure and ground state.", "The crystal lies 9 meV per atom above another structure of this formula, one from OQMD in space group C2/c."]}, "run_times": {"this_property": ["G₀W₀@r²SCAN quasiparticle energies with their ground state, 6 runs (3 atoms): from 5 s (16 k-points, 106 bands, 100 eV screening cutoff) to 8.7 min (16 k-points, 1,405 bands, 600 eV screening cutoff) on 4 vCPUs (Intel Xeon), summing to 13 min.", "r²SCAN single point with band energies (3 atoms, 200 k-points, bands at 14 k-points): 2 s on 4 vCPUs (Intel Xeon).", "r²SCAN+SOC single point with band energies (3 atoms, 200 k-points, with a search for the band edges): 23 s on 4 vCPUs (Intel Xeon).", "Together these used 54 vCPU-minutes."]}}